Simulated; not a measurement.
{"formula": "RaFeOsO6", "space_group": "P312", "property": "magnetic ground state among collinear orders", "method": {"name": "r²SCAN+U (U = 2.5 eV on Fe)", "program": "dft", "known_error": "On oxides and halides with a U in our tests, it told rightly whether a magnet has a net moment or is an antiferromagnet in 158 of 184, missed measured ordered moments by 0.3 μB on average, and gave an order to 10 of 11 that really have none."}, "notes": ["The moments are spins alone, and a site's is that within a sphere whose radius is about 0.4 of its atom's shortest bond. That holds only a third to three quarters of a 4d or 5d ion's spin.", "The values with spin–orbit coupling rest on a further run, with no atom moved and the spins started along c. All the others leave it out.", "Nearly all the compounds of Ra from which the hull is built are copies of like elements' compounds, so a missing competing phase is likelier than usual.", "The ground state's two gaps alone don't show whether spin–orbit coupling has inverted the bands.", "With spin–orbit coupling a gap in r²SCAN+U is usually too narrow, unless the bands are inverted, so it needn't be nearer the real one than the gap without.", "The magnetic orders were compared without spin–orbit coupling, which is strong on Os, and can change which is lowest."], "caution": "Some of these results are doubtful; see the notes after them.", "values": {"magnetic_order": "antiferromagnetic", "kind_of_order_is_decided_in_this_method": true, "net_moment_μB_per_formula_unit": 0.0, "site_moments_μB": {"Fe": [3.93, -3.93], "Os": [0.4, -0.4], "O": [0.06, -0.06]}, "with_spin_orbit": {"sizes_of_spin_moments_μB": {"Fe": 3.93, "Os": 0.38}}, "without_it_on_the_same_k_points": {"sizes_of_spin_moments_μB": {"Fe": 3.93, "Os": 0.4}}, "list_of_orders": [{"order": "the ground state's order (spins opposed in none of the Fe–Fe pairs at 5.29 Å and all at 5.70 Å)", "energy_meV_per_magnetic_atom": -3.5}, {"order": "parallel spins on Fe with Os opposed", "energy_meV_per_magnetic_atom": 0}, {"order": "spins opposed in 2/3 of the Fe–Fe pairs at 5.29 Å and all at 5.70 Å", "energy_meV_per_magnetic_atom": 5.7}, {"order": "spins opposed in 2/3 of the Fe–Fe pairs at 5.29 Å and none at 5.70 Å", "energy_meV_per_magnetic_atom": 9.0}]}, "structure": {"cell": {"a": 5.293, "c": 5.697}, "sites": [["Ra", "1a", 0, 0, 0], ["Fe", "1d", "1/3", "2/3", 0.5], ["Os", "1f", "2/3", "1/3", 0.5], ["O", "6l", 0.422, 0.0168, 0.6943]], "relaxed_in": "r²SCAN+U (U = 2.5 eV on Fe)", "starting_structure": "a guess, made by putting other elements into another crystal's structure, with its cell estimated from like compounds, by learned potentials and a fit to DFT's volumes"}, "ground_state": {"method": "r²SCAN+U", "program": "dft", "energy_above_hull_meV_per_atom": 14}, "notes_on_the_results": {"notes": ["By their coarse meshes of k-points, the list's energies can be several meV off.", "Spins are parallel out to 5.29 Å, and opposed in all of the Fe–Fe pairs at 5.70 Å and in all at 7.78 Å. The spins form alternating (001) layers, 5.7 Å apart.", "This is the lowest state found from ten collinear starts. The list's distances and energies, per Fe, are from rougher runs with fewer k-points, on the structure relaxed from parallel spins. With the full k-points, and relaxed only where that promised a gain, this state lies 3.6 meV per Fe below the state whose large Fe spins are parallel. Relaxing this order promised next to no gain, so its structure is the one to which the parallel start relaxed. The list leaves out further states, from +25 up.", "The electrons with a U may settle in several states, and this is the lowest that a search found in this cell.", "The crystal has moments on Os, which has no U, and in our tests on such compounds so narrow a gap in r²SCAN+U was typically a seventh of HSE06's."]}}